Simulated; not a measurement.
{"formula": "LaMg16Al12", "space_group": "I-43m", "property": "orbital make-up of the electronic states", "method": {"name": "r²SCAN, with Löwdin's projections of the states", "program": "our DFT code", "known_error": "In our tests on 61 crystals, our DFT code and VASP agreed within 0.05 eV on a centre and 1 point on a share nine times in ten, but another choice of orbitals often changes a share by 10 to 60% of itself, and typically moves a centre by 0.1 eV, or by 0.3 for an early metal's d and 0.7 for a metal's p."}, "notes": ["Our DFT code projects the states on free atoms' orbitals, made orthogonal by Löwdin's method, and our own script averages over energy, so counts and shares are approximate.", "A shell's centre is the mean energy of the middle 80% of its filled states, over all its element's atoms, and its marks are the means around their 10% and 90% points. Its count includes its share of the bonds, so a formally empty shell has one too.", "Energies are from the Fermi level, and states are counted down to −12 eV, or −17 for La 5d and Al 3p. A shell may have gaps between its marks, so its centre is a mean and needn't be a level. Weight in a distant band can pull a mark far out, and the centre too.", "Densities of states are of both spins, and are converged to about 5%, except beside narrow peaks and in dips. Those at the Fermi level are averaged over about 0.1 eV, so beside a steep edge they take in its tail.", "The d shell of La is wide enough to take in part of the neighbours' states, so its weight in the filled states and at the Fermi level can be too high.", "The f shell of La is empty in the free atom, so its count is mixed in from other states, and its weight in the filled states and at the Fermi level depends much on the projection."], "caution": "Some of these results are doubtful; see the notes after them.", "structure": {"cell": {"a": 10.53}, "sites": [["La", "2a", 0, 0, 0], ["Mg", "8c", 0.1825, 0.1825, 0.1825], ["Mg", "24g", 0.1413, 0.1413, 0.4612], ["Al", "24g", 0.0917, 0.0917, 0.7204]], "relaxed_in": "r²SCAN", "starting_structure": "a calculated one from the Materials Project"}, "values": {"filled_shells": {"La 5d": {"electrons_per_atom": 2.9, "centre_eV": -2.6, "lower_mark_eV": -6.4, "upper_mark_eV": -0.4}, "La 4f": {"electrons_per_atom": 0.2, "centre_eV": -1.49, "lower_mark_eV": -4.3, "upper_mark_eV": -0.1}, "Al 3p": {"electrons_per_atom": 2.9, "centre_eV": -3.13, "lower_mark_eV": -6.4, "upper_mark_eV": -0.9}}, "states_at_the_fermi_level_per_eV_per_atom": 0.38, "mean_states_per_eV_per_atom_in_ranges_from_the_fermi_level": {"−1.5 to 0 eV": 0.33, "−0.3 to 0 eV": 0.37, "0 to 0.3 eV": 0.43, "0 to 1.5 eV": 0.46}, "shares_at_the_fermi_level_percent": {"Al 3p": 36, "La 5d": 6, "La 4f": 1, "the rest": 56}, "states_at_the_fermi_level_per_eV_per_atom_of_its_element": {"La 5d": 0.71, "La 4f": 0.16, "Al 3p": 0.33}}, "ground_state": {"method": "r²SCAN", "program": "our DFT code", "energy_above_hull_meV_per_atom": 11, "magnetic_order": "none"}, "notes_on_the_results": {"notes": ["Within 1.5 eV of the Fermi level the density of states, per eV and atom and averaged over about 0.1 eV, is highest (0.55) at +1.30 eV. Within 1.5 eV of the Fermi level it is lowest (0.21) at −0.70 eV.", "The rest of the states lies in shells that aren't named, such as most elements' outer s, or in no orbital, as between the atoms. At the Fermi level it is so large that the named shells are a poor description. Most metals' empty p shells aren't projected on, so their neighbours' counts and shares take in part of that weight.", "The remaining notes are on the crystal's structure and ground state.", "Learned potentials relaxed some other structures of this formula and put them higher, and DFT didn't calculate them, so one may still be lower."]}, "run_times": {"this_property": ["Our DFT code, r²SCAN single point with density of states (29 atoms, 5×5×5 k-mesh, 9×9×9 k-mesh for the density of states): 32 s on 16 vCPUs (AMD EPYC)."]}}